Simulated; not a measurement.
{"formula": "Rb7EuFe6O2(PO4)8", "space_group": "P-1", "property": "band gap", "method": {"name": "HSE06, without phonons or spin–orbit coupling", "program": "dft", "known_error": "In our tests on 44 magnetic insulators of 3d metals, HSE06 missed the measured gap, mostly an edge of absorption, by 0.7 eV on average, and was usually too wide."}, "notes": ["The least direct gap is taken within one spin.", "HSE06 can hold up moments and open a false gap in a compound that is really a metal, as many with one d electron or a mixed valence are.", "Excitations within a partly filled d shell can absorb light far below this gap.", "HSE06 with spin–orbit coupling isn't set up here for magnets.", "Spin–orbit coupling, which is left out, splits a partly filled f shell, and may change this gap markedly.", "Coordinates of k are in the reciprocal axes of the conventional cell.", "The remaining notes are on the crystal's structure and ground state.", "r²SCAN puts Eu's filled 4f levels too high, which narrows the gap of a compound of divalent Eu or closes it, and its volume can be 5% too small. It also binds trivalent Eu too weakly, by about 0.6 eV for each Eu atom beyond its usual error, in our test against measurement.", "r²SCAN+U can choose the wrong magnetic order, or give one to a crystal that really has none."], "caution": "The crystal's structure or ground state is in some doubt; see the notes after the results.", "structure": {"cell": {"a": 9.324, "b": 9.93, "c": 10.029, "alpha": 92.02, "beta": 93.95, "gamma": 116.08}, "sites": [["Rb", "1a", 0, 0, 0], ["Rb", "2i", 0.126, 0.975, 0.3754], ["Rb", "2i", 0.1823, 0.4398, 0.9064], ["Rb", "2i", 0.4257, 0.791, 0.6587], ["Eu", "1g", 0, 0.5, 0.5], ["Fe", "2i", 0.3353, 0.0933, 0.7551], ["Fe", "2i", 0.3418, 0.4222, 0.2774], ["Fe", "2i", 0.3452, 0.8937, 0.0337], ["P", "2i", 0.0589, 0.7573, 0.783], ["P", "2i", 0.2902, 0.3307, 0.5704], ["P", "2i", 0.3045, 0.7338, 0.3075], ["P", "2i", 0.4107, 0.2321, 0.0387], ["O", "2i", 0.08, 0.6288, 0.712], ["O", "2i", 0.1166, 0.2704, 0.218], ["O", "2i", 0.1265, 0.7828, 0.9316], ["O", "2i", 0.1471, 0.9032, 0.7092], ["O", "2i", 0.165, 0.3914, 0.5547], ["O", "2i", 0.2075, 0.7141, 0.4287], ["O", "2i", 0.2155, 0.1751, 0.6283], ["O", "2i", 0.2424, 0.8053, 0.199], ["O", "2i", 0.2834, 0.5801, 0.2497], ["O", "2i", 0.3175, 0.2189, 0.9004], ["O", "2i", 0.3215, 0.086, 0.1085], ["O", "2i", 0.339, 0.3058, 0.4297], ["O", "2i", 0.4122, 0.3672, 0.1195], ["O", "2i", 0.413, 0.7332, 0.9724], ["O", "2i", 0.4335, 0.4407, 0.6632], ["O", "2i", 0.432, 0.0071, 0.8765], ["O", "2i", 0.4834, 0.8379, 0.3551]], "relaxed_in": "r²SCAN+U (U = 2.5 eV on Fe)", "starting_structure": "a calculated one from the Materials Project"}, "values": {"band_gap_eV": 2.81, "gap_type": "between opposite spins", "valence_top_at": "zone-boundary point k = (0.5, 0, 0)", "conduction_bottom_at": "zone-boundary point k = (0, 0.5, −0.5)", "least_direct_gap_eV": 2.9, "least_direct_gap_at": "Γ", "band_gap_with_spin_orbit_eV": null, "sizes_of_the_largest_moments_within_atomic_spheres_μB": {"Eu": 5.88, "Fe": 4.03, "O": 0.1}}, "ground_state": {"method": "r²SCAN+U", "program": "dft", "energy_above_hull_meV_per_atom": 0, "band_gap_eV": 0.49, "magnetic_order": "ferrimagnetic", "kind_of_order_is_decided_in_this_method": false}, "notes_on_the_results": {"notes": ["The valence top is in the minority spin, and the conduction bottom in the other.", "The remaining notes are on the crystal's structure and ground state.", "Its Eu has a moment of about 6 μB, which marks it as trivalent, or nearly so. The real trivalent ion has no moment in its ground state, since its orbital moment, which is left out here, cancels its spin. r²SCAN+U also puts its one empty majority-spin 4f level at or just above the Fermi level, which closes any real gap or makes it far too narrow.", "The magnetic order is undecided, since the lowest states are too close to rank with confidence."]}, "run_times": {"this_property": ["HSE06 single point with band energies (56 atoms, 8 k-points, bands at 5 k-points, spin-polarised): 1.9 min on 32 vCPUs (AMD EPYC)."]}}